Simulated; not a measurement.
{"formula": "InPO4·H2O", "space_group": "P-1", "property": "electric field gradients and quadrupole couplings", "method": {"name": "r²SCAN", "program": "dft", "known_error": "In our tests on 74 crystals, 83 quadrupole couplings of various elements lay typically 10% from the measured ones, and within 25% four times in five, though small ones can be far off."}, "notes": ["The gradients are for atoms at rest. Vzz is the tensor's principal value of largest size. A coupling is the size of eQVzz/h, for the isotope's tabulated quadrupole moment Q (Stone, IAEA, INDC(NDS)-0833, 2021). A site's number counts its element's sites in the structure's order.", "Spin–orbit coupling is left out, which can move the gradients at and beside In. In our tests it moved some heavy elements' by next to nothing, and Bi's in Bi₂Se₃ by over half.", "Our tests had no ²H. Where water or a CH₃, NH₃ or NH₄ group turns, a measured coupling is an average, and can be far smaller.", "The remaining notes are on the crystal's structure and ground state.", "The gap in r²SCAN is typically 20 to 30% too narrow, by our tests."], "caution": "Some of these results are doubtful; see the notes after them.", "structure": {"cell": {"a": 5.453, "b": 5.531, "c": 6.563, "alpha": 97.44, "beta": 94.6, "gamma": 107.34}, "sites": [["In", "2i", 0.1404, 0.232, 0.2204], ["H", "2i", 0.4072, 0.8532, 0.2537], ["H", "2i", 0.4161, 0.8735, 0.7868], ["P", "2i", 0.2316, 0.3762, 0.7447], ["O", "2i", 0.0839, 0.271, 0.5307], ["O", "2i", 0.1392, 0.1604, 0.8816], ["O", "2i", 0.1714, 0.618, 0.8413], ["O", "2i", 0.4232, 0.0365, 0.2651], ["O", "2i", 0.4733, 0.5645, 0.2507]], "relaxed_in": "r²SCAN", "starting_structure": "a measured one from the Crystallography Open Database"}, "values": {"sites": {"In": {"Vzz_1e21_V_per_m2": 5.47, "asymmetry": 0.23, "Vzz_axis": "at 81° to its shortest bond (to O)", "isotope": "115In", "quadrupole_coupling_size_MHz": 102, "highest_NQR_line_MHz": 17.0}, "H1": {"Vzz_1e21_V_per_m2": 3.25, "asymmetry": 0.16, "isotope": "2H", "quadrupole_coupling_size_MHz": 0.225, "highest_NQR_line_MHz": 0.178}, "H2": {"Vzz_1e21_V_per_m2": 3.32, "asymmetry": 0.16, "isotope": "2H", "quadrupole_coupling_size_MHz": 0.229, "highest_NQR_line_MHz": 0.181}, "P": {"Vzz_1e21_V_per_m2": 1.63, "asymmetry": 0.71}, "O1": {"Vzz_1e21_V_per_m2": 10.6, "asymmetry": 0.33, "isotope": "17O", "quadrupole_coupling_size_MHz": 6.58, "highest_NQR_line_MHz": 1.93}, "O2": {"Vzz_1e21_V_per_m2": 9.14, "asymmetry": 0.88, "isotope": "17O", "quadrupole_coupling_size_MHz": 5.66, "highest_NQR_line_MHz": 1.53}, "O3": {"Vzz_1e21_V_per_m2": 9.96, "asymmetry": 0.34, "isotope": "17O", "quadrupole_coupling_size_MHz": 6.17, "highest_NQR_line_MHz": 1.81}, "O4": {"Vzz_1e21_V_per_m2": -14.4, "asymmetry": 0.55, "isotope": "17O", "quadrupole_coupling_size_MHz": 8.89, "highest_NQR_line_MHz": 2.53}, "O5": {"Vzz_1e21_V_per_m2": 10.4, "asymmetry": 0.44, "isotope": "17O", "quadrupole_coupling_size_MHz": 6.43, "highest_NQR_line_MHz": 1.86}}}, "ground_state": {"method": "r²SCAN", "program": "dft", "energy_above_hull_meV_per_atom": 0, "magnetic_order": "none"}, "notes_on_the_results": {"notes": ["By Löwdin's projections, In's p orbital along the axis of Vzz holds 0.35 electrons, and the two across it 0.37 each on average. These counts move charge from anions to cations, so they compare only between sites with like neighbours, and to about 0.03 electron. In our tests an imbalance of under 0.2 electron followed the gradient poorly.", "Where the asymmetry is near 1, Vzz's sign and axis say little."]}, "run_times": {"this_property": ["r²SCAN single point with electric field gradients (18 atoms, 216 k-points): 10 s on 16 vCPUs (AMD EPYC).", "r²SCAN single point (18 atoms, 216 k-points): 13 s on 16 vCPUs (AMD EPYC).", "Together these used 6.1 vCPU-minutes."]}}